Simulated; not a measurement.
{"property": "formation energy and charge levels of a defect in a 2D semiconductor or insulator", "host": "monolayer ZrNCl (β)", "formula": "ZrNCl", "defect": "an adatom of Ni", "symbol": "Ni_ad", "series": ["Adatoms on monolayer ZrNCl, with what is put in changing", "Monolayers with Ni as an adatom, with the host changing"], "method": "Plane-wave PAW DFT in our DFT code, on a free-standing monolayer that repeats only in its plane, with no symmetry and no vibrations. r²SCAN+rVV10 made 104 rough relaxations in a cell of 72 sites at one k-point, from different sites, remade bonds, random moves and net spins, and from the lowest neutral shapes among 120 relaxations in a learned potential. The search had no starts from the learned potential PET-MAD. In 3,051 other cases its starts gave a neutral form over 0.1 eV (4% of a typical gap) below the other first starts' in 1.0%, and such a form of another defect in 2.4%. That test covered only neutral states. r²SCAN+rVV10 relaxed the lowest few at each charge in the main cell of 162 sites at Γ, and HSE06, which has no dispersion here, relaxed the lowest few of those, and each charge's shape at the next. r²SCAN+rVV10 also tried HSE06's lowest. rev-vdW-DF2 relaxed only r²SCAN+rVV10's lowest, or failing that HSE06's. Each of these three functionals has its own lattice, which is held. Forces were brought under 0.025 eV/Å. The charges from −2 to +2 were tried. The screened hybrid is a single point on HSE06's structure. It is r²SCAN with a share of exact exchange that follows the sheet's calculated screening, from 16% at short range to 100% at long range. Spin–orbit coupling is only in the values that name it, which are single points with any moment along the normal. Each listed charge's lowest state in the main cell was tested by our DFT code's search for lower electronic states. A charged cell is corrected to a lone defect by our own form of the dielectric-slab correction (after Komsa and others, Phys. Rev. X 4, 031044), with r²SCAN+rVV10's static polarisabilities and the far atoms' potentials.", "lab_check_and_known_error": "This kind missed its lab check for levels, sites and ionisation energies, and passed it for the type of doping. The levels were measured by tunnelling in Mo and W dichalcogenides on substrates, while these sheets are free, and are themselves uncertain by 0.1 to 0.35 eV. With spin–orbit shifts added, HSE06's one-electron levels missed 21 measured depths by 0.30 eV on average (14% of the gap, against a mark of 10%), mostly by being shallower, and ordered 87% of clearly different pairs rightly. Its charge transition levels missed 12 by 0.29 eV (15%), the screened hybrid's by 0.27 (14%), and both ordered only 55% rightly. HSE06 had the measured type of doping in 24 of 26 cases, and the site, shape or spin in 10 of 14, some of them measured on thicker crystals, and two hosts' ionisation energies missed by 3% on average. Before doubtful measurements were set aside those were 25 of 29, 10 of 15 and, for three hosts, 6%. No formation energy was checked against a measurement. In r²SCAN+rVV10, and mostly in Mo and W dichalcogenides, a cell about twice as large moved formation energies and levels by 0.02 eV on average (under 1% of the mean energy or gap), though a shallow carrier's can move by 0.2. In that functional VASP repeated 49 formation energies to 0.02 eV on average (0.7% of their mean size), and 99 levels to under 0.01 eV (0.3% of the gap). In 59 cases from across this kind, a search with three times the starts found an HSE06 state that was over 0.1 eV lower (4% of a typical gap) at 10 of 195 charges, by up to 0.85 eV, though at none in a Mo or W dichalcogenide.", "definitions": "A defect counts as named while its guests stay near their sites and no other atom leaves its own by most of a bond. Other defects of the same atoms, such as swaps, weren't searched in full. Charge transition levels are thermodynamic, between the lowest shapes and spins found at each charge, and include the weakly screened energy of charging a sheet in vacuum. Of the band gaps, only the screened hybrid's and G₀W₀'s have that energy too, so a level just beyond another method's edge (a negative depth) can be inside a free sheet's gap. The screened hybrid's depths can be a few tenths of an eV too large, as its gap is mostly wider than G₀W₀'s and lacks spin–orbit coupling. A substrate or a dielectric would narrow the gap, and make donors and acceptors shallower. A carrier spreads over the cell if its mean weight on the outer half of the atoms is over 60% of that on all. A charge that is only such a carrier isn't counted, and a method that doesn't hold a charge has no value for its levels. A defect that is positive at mid-gap acts as a donor, and one that is negative as an acceptor, while a neutral one may still be a deep trap. There two charges are given where a level lies within 0.1 eV, and a neutral defect's spread carrier counts as given up. The screening length is 2π times the in-plane polarisability. One-electron levels are Kohn–Sham eigenvalues above that method's valence band, aligned by the far atoms with no charge correction. They're among the ten bands on either side of the last filled one, less those that spread over the cell. Without spin or spin–orbit coupling each holds two electrons. HSE06's solid reservoirs have r²SCAN+rVV10's cells, which are scaled to its own minimum unless they hold layers, chains or molecules. In a limit that is rich in one of the host's elements, the monolayer sets the other's, and no further compound is considered. A method in which the monolayer is unstable against its elements has no such limits. Heights count from the bent sheet, and nearest atoms are in Å from the defect's middle, with z along the normal. Moments are Hirshfeld's. A small v is a vacancy.", "notes": ["The functionals differ over magnetic metals, and HSE06 suits them least, so formation energies from metallic Ni are less sure, though the levels don't rest on that. In HSE06, r²SCAN+rVV10 and rev-vdW-DF2 that metal has 0.9, 0.7 and 0.6 μB, and a cohesion of 3.4, 4.8 and 4.9 eV an atom.", "In r²SCAN+rVV10 neutral Ni_ad is metastable, since the same atoms are lower as another defect, which is described at the end. No barrier between them was calculated, and no other neutral value is of that form.", "Ni_ad(0) has a spin that may depend on the cell and its k-point, since carriers spread over the cell.", "At the charge -1, r²SCAN+rVV10 didn't hold a further electron at the defect.", "At the charge -2, r²SCAN+rVV10 didn't hold a further electron at the defect."], "host_values": {"lattice_constants_Å": {"HSE06": [3.604], "r²SCAN+rVV10": [3.604], "rev-vdW-DF2": [3.609]}, "bonds_in_HSE06_Å": {"Zr–N": [2.13, 2.15], "Zr–Cl": [2.75]}, "band_gap_eV": {"HSE06": 2.89, "screened hybrid": 3.88, "r²SCAN+rVV10": 2.19, "rev-vdW-DF2": 1.91, "r²SCAN+rVV10 with spin–orbit coupling": 2.19, "G₀W₀ from r²SCAN, on HSE06's structure": 3.54}, "valence_band_from_the_vacuum_eV": {"HSE06": -7.43, "screened hybrid": -7.97, "r²SCAN+rVV10": -6.95, "rev-vdW-DF2": -6.88, "r²SCAN+rVV10 with spin–orbit coupling": -6.95}, "static_screening_length_in_r²SCAN+rVV10_Å": 63.2, "carriers_trapped_by_the_perfect_sheet": {"about": "In the same cells and methods, the sheet with no defect was searched for a pair of holes or of electrons that traps itself, from joined atoms and broken bonds, and in HSE06 for a single carrier, from a few distortions. A positive depth means that they are lower trapped than in the band, and a negative one that the state is metastable. No barrier to trapping was calculated, and none of this was checked against a measurement.", "states": [{"carriers": "two holes", "structure_in_HSE06": "Of the host's atoms, these have drawn together: N–N from 2.69 to 1.55 Å.", "transition": "(+2/0)", "above_the_valence_band_eV": {"HSE06": -0.13, "screened hybrid": 0.3, "r²SCAN+rVV10": -0.67}}]}, "formation_energy_eV_per_formula_unit": {"HSE06": -5.98, "r²SCAN+rVV10": -6.49, "rev-vdW-DF2": -5.94}}, "formation_energy_when_neutral_eV": {"caution": "Some of these results are doubtful; see the notes after them.", "from fcc Ni": {"HSE06": 2.0, "r²SCAN+rVV10": 2.65, "rev-vdW-DF2": 2.71}, "notes_on_the_results": {"caution": ["A carrier spreads over the cell, so this value depends on the cell's size. In r²SCAN+rVV10 it moves by +0.25 eV from Γ to the zone's boundary. At the charge 0 the same atoms were 0.2 eV lower as another defect, in r²SCAN+rVV10, which isn't counted."]}}, "energy_released_as_the_free_neutral_atom_joins_the_sheet_eV": {"HSE06": 1.37, "r²SCAN+rVV10": 2.2, "rev-vdW-DF2": 2.16}, "charge_with_the_Fermi_level_at_mid_gap": {"HSE06": "+1", "screened hybrid": "+1", "r²SCAN+rVV10": "+1", "rev-vdW-DF2": "+1"}, "charges_stable_within_the_gap": {"HSE06": [2, 1, 0], "screened hybrid": [2, 1, 0]}, "charge_transition_levels": [{"transition": "(+2/+1)", "from_the_vacuum_eV": {"HSE06": -7.21, "screened hybrid": -7.12, "r²SCAN+rVV10": -7.23, "r²SCAN+rVV10 with spin–orbit coupling": -7.23}, "above_the_valence_band_eV": {"HSE06": 0.22, "screened hybrid": 0.85, "r²SCAN+rVV10": -0.28, "r²SCAN+rVV10 with spin–orbit coupling": -0.28}, "below_the_conduction_band_eV": {"HSE06": 2.67, "screened hybrid": 3.03, "r²SCAN+rVV10": 2.48, "r²SCAN+rVV10 with spin–orbit coupling": 2.48}}, {"transition": "(+1/0)", "caution": "Some of these results are doubtful; see the notes after them.", "from_the_vacuum_eV": {"HSE06": -4.94, "screened hybrid": -4.91, "r²SCAN+rVV10": -5.1, "rev-vdW-DF2": -5.3, "r²SCAN+rVV10 with spin–orbit coupling": -5.1}, "above_the_valence_band_eV": {"HSE06": 2.49, "screened hybrid": 3.06, "r²SCAN+rVV10": 1.85, "rev-vdW-DF2": 1.58, "r²SCAN+rVV10 with spin–orbit coupling": 1.85}, "below_the_conduction_band_eV": {"HSE06": 0.4, "screened hybrid": 0.82, "r²SCAN+rVV10": 0.34, "rev-vdW-DF2": 0.33, "r²SCAN+rVV10 with spin–orbit coupling": 0.34}, "notes_on_the_results": {"caution": ["A carrier spreads over the cell, so this is a shallow, band-like level whose depth is mostly set by the cell's size, above all in the screened hybrid. In r²SCAN+rVV10 it moves by +0.25 eV from Γ to the zone's boundary. At the charge 0 the same atoms were 0.2 eV lower as another defect, in r²SCAN+rVV10, which isn't counted."]}}], "agreement_of_the_methods": "HSE06, r²SCAN+rVV10 and rev-vdW-DF2 agree on the sign of the formation energy from the elements, and span 0.71 eV, or 26% of the largest. HSE06, screened hybrid, r²SCAN+rVV10 and rev-vdW-DF2 agree on its charge at mid-gap. From the vacuum, the 3 functionals' (+2/+1) levels span 0.11 eV, or 4% of HSE06's gap. From the vacuum, the 4 functionals' (+1/0) levels span 0.39 eV, or 13% of HSE06's gap.", "states": [{"charge": 2, "method": "HSE06", "net_spin_μB": 2, "structure": "One Ni lies 0.28 Å beyond the sheet's outer plane of atoms, in line with a site of N along the normal, with 1 N at 2.09 Å, 3 Cl at 2.21 and 2.24 (×2) Å and 3 Zr at 3.01 (×2) and 3.05 Å. Of the host's atoms, these have drawn apart: N–Zr from 2.15 to 2.74 Å.", "largest_moments_μB": ["Ni 1.62", "N 0.09", "Cl 0.08", "Cl 0.06", "Cl 0.06"], "Bader_charges_e": ["Ni +1.04"], "one_electron_levels_in_the_gap_eV": {"HSE06": ["2.04: down, empty, 74% on Ni, 18% on Cl, 5% on Zr", "2.27: down, empty, 71% on Ni, 11% on N, 9% on Cl, 9% on Zr"], "r²SCAN+rVV10 with spin–orbit coupling": ["0.54: empty", "0.99: empty"]}, "charge_correction_eV": 3.59, "nearest_atoms": ["Ni 0.00 0.00 3.45", "N 0.01 0.05 1.36", "Cl 0.05 -2.21 3.53", "Cl -1.81 1.30 3.50", "Cl 1.85 1.26 3.49", "Zr -1.86 -1.00 1.30", "Zr 1.89 -1.00 1.32", "Zr 0.02 2.23 1.36", "Cl -3.57 -1.99 3.12", "Cl 3.61 -1.99 3.12"]}, {"charge": 1, "method": "HSE06", "net_spin_μB": 1, "structure": "One Ni lies 0.02 Å beyond the sheet's outer plane of atoms, in line with a site of N along the normal, with 1 N at 2.08 Å, 3 Cl at 2.26 Å and 3 Zr at 2.84 Å.", "largest_moments_μB": ["Ni 0.95"], "Bader_charges_e": ["Ni +0.59"], "one_electron_levels_in_the_gap_eV": {"HSE06": ["0.14 (×2): down, filled, 66% on Ni, 24% on Cl, 6% on N"], "r²SCAN+rVV10 with spin–orbit coupling": ["0.55: filled", "0.67: filled", "2.08: empty"]}, "charge_correction_eV": 0.91, "nearest_atoms": ["Ni 0.00 0.00 3.17", "N 0.01 0.01 1.09", "Cl 0.01 -2.25 3.33", "Cl -1.94 1.14 3.33", "Cl 1.95 1.13 3.33", "Zr -1.86 -1.07 1.33", "Zr 1.88 -1.07 1.33", "Zr 0.01 2.16 1.33", "Cl -3.61 -2.08 3.12", "Cl 3.63 -2.08 3.12", "Cl 0.01 4.18 3.12", "N -1.79 -3.12 0.89", "N -3.60 0.02 0.89"], "next_states_found": [{"higher_by_eV": {"HSE06": 0.12}, "net_spin_μB": 1, "structure": "One Ni lies 0.83 Å beyond the sheet's outer plane of atoms, in line with a site of Zr along the normal, with 3 Cl at 2.25 (×2) and 2.29 Å and 1 Zr at 2.75 Å."}]}, {"charge": 0, "method": "HSE06", "net_spin_μB": 2, "structure": "One Ni lies 0.00 Å beyond the sheet's outer plane of atoms, in line with a site of N along the normal, with 1 N at 2.07 Å, 3 Cl at 2.26 Å and 3 Zr at 2.83 Å.", "largest_moments_μB": ["Ni 0.95"], "Bader_charges_e": ["Ni +0.59"], "electrons_spread_over_the_cell": 1, "one_electron_levels_in_the_gap_eV": {"HSE06": ["0.11 (×2): down, filled, 66% on Ni, 24% on Cl, 6% on N"], "r²SCAN+rVV10 with spin–orbit coupling": ["0.01: filled", "0.11: filled", "0.64: filled", "0.76: filled", "2.09: empty"]}, "nearest_atoms": ["Ni 0.00 0.00 3.16", "N 0.01 0.01 1.09", "Cl -1.94 1.13 3.34", "Cl 0.01 -2.25 3.34", "Cl 1.95 1.12 3.34", "Zr -1.86 -1.08 1.32", "Zr 1.87 -1.08 1.33", "Zr 0.01 2.16 1.33", "Cl -3.61 -2.09 3.13", "Cl 0.01 4.18 3.13", "Cl 3.62 -2.09 3.13", "N -3.60 0.01 0.89", "N -1.81 3.12 0.89", "N 3.61 0.01 0.89", "N -1.79 -3.13 0.89"], "next_states_found": [{"higher_by_eV": {"HSE06": 0.13}, "net_spin_μB": 2, "structure": "One Ni lies 0.79 Å beyond the sheet's outer plane of atoms, in line with a site of Zr along the normal, with 3 Cl at 2.24 (×2) and 2.29 Å and 1 Zr at 2.73 Å."}, {"higher_by_eV": {"HSE06": 0.56}, "net_spin_μB": 0, "structure": "One Ni lies 0.48 Å beyond the sheet's outer plane of atoms, in line with a site of Zr along the normal, with 3 Cl at 2.25 Å and 1 Zr at 2.30 Å."}]}], "lowest_neutral_shapes_of_the_search": [{"method": "r²SCAN+rVV10, roughly, in the small cell", "above_the_lowest_eV": 0.0, "net_spin_μB": 0, "structure": "One Ni lies 0.48 Å beyond the sheet's outer plane of atoms, in line with a site of Zr along the normal, with 3 Cl at 2.23 Å and 1 Zr at 2.30 Å."}, {"method": "r²SCAN+rVV10, roughly, in the small cell", "above_the_lowest_eV": 0.49, "net_spin_μB": 2, "structure": "One Ni lies 0.67 Å beyond the sheet's outer plane of atoms, in line with a site of Zr along the normal, with 3 Cl at 2.20 (×2) and 2.28 Å and 1 Zr at 2.62 Å."}], "the_same_neutral_atoms_as_another_defect": {"lower_by_eV": {"HSE06": -0.2, "r²SCAN+rVV10": 0.21}, "method": "HSE06", "net_spin_μB": 0, "structure": "One Ni lies 2.85 Å from the sheet's middle plane, in line with a site of N along the normal, with 1 N at 1.94 Å, 3 Cl at 2.28 Å and 3 Zr at 2.64 Å."}, "run_times": ["r²SCAN+rVV10 single point in our DFT code (72 atoms): 18 s on 4 vCPUs (AMD EPYC).", "r²SCAN+rVV10 rough relaxations of the search, up to eight in turn, in our DFT code, 21 runs (73 atoms): 77 to 11,333 s each on 4 vCPUs (AMD EPYC 9755).", "relaxations with a learned potential, and not DFT (73 atoms): 8 s on one shared H100.", "r²SCAN+rVV10 single point in our DFT code, 5 runs (162 to 163 atoms): 46 to 292 s each on 16 vCPUs (AMD EPYC, AMD EPYC 9755).", "r²SCAN+rVV10 relaxation in our DFT code, 10 runs (163 atoms): 150 to 567 s each on 16 vCPUs (AMD EPYC 9755).", "HSE06 single point in our DFT code (162 atoms): 19 s on one H200.", "HSE06 relaxation in our DFT code, 10 runs (163 atoms): 15 to 44 s each on one H100.", "r²SCAN+rVV10 search for a lower electronic state in our DFT code, 5 runs (163 atoms): 760 to 1,329 s each on 16 vCPUs (AMD EPYC 9755).", "HSE06 search for a lower electronic state in our DFT code, 4 runs (163 atoms): 62 to 124 s each on one H100.", "screened hybrid single point in our DFT code (162 atoms): 34 s on one H200.", "screened hybrid single point with a search for a lower electronic state in our DFT code, 3 runs (163 atoms): 129 to 213 s each on one H100.", "rev-vdW-DF2 single point in our DFT code (162 atoms): 36 s on 16 vCPUs (AMD EPYC).", "rev-vdW-DF2 relaxation with a search for a lower electronic state in our DFT code, 3 runs (163 atoms): 546 to 849 s each on 16 vCPUs (AMD EPYC 9755).", "r²SCAN+rVV10 spin–orbit single point in our DFT code (162 atoms): 17 s on one H200.", "r²SCAN+rVV10 spin–orbit single point with a search for a lower electronic state in our DFT code, 3 runs (163 atoms): 38 to 71 s each on one H100."]}